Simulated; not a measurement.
{"formula": "AgZnIn3", "space_group": "P2_1/m", "property": "electric field gradients and quadrupole couplings", "method": {"name": "r²SCAN", "program": "dft", "known_error": "In our tests on 74 crystals, 83 quadrupole couplings of various elements lay typically 10% from the measured ones, and within 25% four times in five, though small ones can be far off."}, "notes": ["The gradients are for atoms at rest. Vzz is the tensor's principal value of largest size. A coupling is the size of eQVzz/h, for the isotope's tabulated quadrupole moment Q (Stone, IAEA, INDC(NDS)-0833, 2021). A site's number counts its element's sites in the structure's order.", "Spin–orbit coupling is left out, which can move the gradients at and beside In. In our tests it moved some heavy elements' by next to nothing, and Bi's in Bi₂Se₃ by over half."], "caution": "Some of these results are doubtful; see the notes after them.", "structure": {"cell": {"a": 3.216, "b": 10.245, "c": 6.95, "beta": 98}, "sites": [["Ag", "2e", 0.127, 0.25, 0.0686], ["Zn", "2e", 0.5081, 0.25, 0.7619], ["In", "2e", 0.7936, 0.25, 0.4184], ["In", "4f", -0.0161, 0.5164, 0.2342]], "relaxed_in": "r²SCAN", "starting_structure": "a calculated one from the Alexandria database"}, "values": {"sites": {"Ag": {"Vzz_1e21_V_per_m2": -3.96, "asymmetry": 0.36}, "Zn": {"Vzz_1e21_V_per_m2": -3.42, "asymmetry": 0.22, "isotope": "67Zn", "quadrupole_coupling_size_MHz": 10.1, "highest_NQR_line_MHz": 3.0}, "In1": {"Vzz_1e21_V_per_m2": -13.6, "asymmetry": 0.22, "Vzz_axis": "along its bonds to Ag and Zn", "isotope": "115In", "quadrupole_coupling_size_MHz": 253, "highest_NQR_line_MHz": 42.1}, "In2": {"Vzz_1e21_V_per_m2": 7.6, "asymmetry": 0.26, "Vzz_axis": "at 85° to its shortest bond (to Zn)", "isotope": "115In", "quadrupole_coupling_size_MHz": 142, "highest_NQR_line_MHz": 23.5}}}, "ground_state": {"method": "r²SCAN", "program": "dft", "energy_above_hull_meV_per_atom": 104, "magnetic_order": "none"}, "notes_on_the_results": {"notes": ["By Löwdin's projections, In1's p orbital along the axis of Vzz holds 0.90 electrons, and the two across it 0.65 each on average; In2's p orbital along the axis of Vzz holds 0.58 electrons, and the two across it 0.74 each on average. These counts move charge from anions to cations, so they compare only between sites with like neighbours, and to about 0.03 electron. In our tests such counts followed large changes of a gradient, but not always those of about 10%.", "At Ag and Zn, a coarser mesh of k-points may change the gradient by up to a quarter, or by 0.04 × 10²¹ V/m² where it is small.", "The remaining notes are on the crystal's structure and ground state.", "Started from a learned potential's guess instead, DFT relaxes the crystal into another form, with space group P2_1/m and 23.13 Å³ per atom, which is 12 meV per atom lower, and which the energy above the hull doesn't count."]}, "run_times": {"this_property": ["r²SCAN single point with electric field gradients, 2 runs (10 atoms): 34 s (840 k-points) and 85 s (1,820 k-points) on 16 vCPUs (Intel Xeon).", "r²SCAN single point (10 atoms, 384 k-points): 52 s on 16 vCPUs (Intel Xeon).", "Together these used 46 vCPU-minutes."]}}